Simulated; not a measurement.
{"formula": "C26H30N4S4", "space_group": "P-1", "property": "Bader charges", "method": {"name": "r²SCAN+rVV10, with Bader's analysis of the density", "program": "our DFT code", "known_error": "In our tests on over 100 crystals, our DFT code's and VASP's mean charges of an element differed by 0.01 e in the median, and by about 0.3 e at most, in perchlorates, where our DFT code's match a calculation with all the electrons."}, "notes": ["Sites are numbered by element in the order of the structure's list, and are given only where an element's atoms differ by 0.05 e or more.", "A Bader charge is not an oxidation state: in a salt it's usually smaller, and in an alloy it also counts how the atoms share the space.", "Our own script averages the atoms' charges, and gives any maximum of the density on a bond between two like atoms of a non-metal or metalloid to those atoms.", "The remaining notes are on the crystal's structure and ground state.", "In a crystal of molecules, the gap in r²SCAN+rVV10 was typically 35 to 45% narrower than by G₀W₀ in our tests."], "structure": {"cell": {"a": 8.527, "b": 8.644, "c": 9.836, "alpha": 105.12, "beta": 93.24, "gamma": 118.1}, "sites": [["C", "2i", 0.0435, 0.3982, 0.0651], ["C", "2i", 0.0718, 0.5419, 0.8752], ["C", "2i", 0.1138, 0.4381, 0.9437], ["C", "2i", 0.1307, 0.0241, 0.3829], ["C", "2i", 0.1418, 0.5864, 0.7517], ["C", "2i", 0.1847, 0.7135, 0.5788], ["C", "2i", 0.2429, 0.2794, 0.9802], ["C", "2i", 0.2437, 0.0169, 0.2704], ["C", "2i", 0.2783, 0.622, 0.5433], ["C", "2i", 0.3429, 0.9119, 0.2828], ["C", "2i", 0.3535, 0.1874, 0.9635], ["C", "2i", 0.4433, 0.1901, 0.8342], ["C", "2i", 0.4504, 0.9101, 0.1649], ["H", "2i", 0.0233, 0.8849, 0.3744], ["H", "2i", 0.065, 0.1032, 0.3701], ["H", "2i", 0.1559, 0.9526, 0.1626], ["H", "2i", 0.1677, 0.7978, 0.5217], ["H", "2i", 0.2146, 0.0901, 0.492], ["H", "2i", 0.2447, 0.7692, 0.2757], ["H", "2i", 0.2664, 0.0431, 0.9591], ["H", "2i", 0.3477, 0.6169, 0.4551], ["H", "2i", 0.3446, 0.1583, 0.2766], ["H", "2i", 0.3393, 0.1226, 0.7347], ["H", "2i", 0.3562, 0.8467, 0.0602], ["H", "2i", 0.4346, 0.9771, 0.3889], ["H", "2i", 0.458, 0.2525, 0.0627], ["H", "2i", 0.4551, 0.9464, 0.8283], ["H", "2i", 0.467, 0.6665, 0.1618], ["N", "2i", 0.1087, 0.693, 0.6951], ["N", "2i", 0.225, 0.3693, 0.8992], ["S", "2i", 0.1239, 0.2699, 0.1208], ["S", "2i", 0.2724, 0.5052, 0.6608]], "relaxed_in": "r²SCAN+rVV10", "starting_structure": "a measured one from the Crystallography Open Database"}, "values": {"mean_charges_e": {"C": 0.13, "H": 0.02, "N": -1.27, "S": 0.3}, "charges_of_unlike_sites_e": {"C1": -0.21, "C2": 0.05, "C3": 0.5, "C4": -0.02, "C5": 0.47, "C6": 0.52, "C7": 0.53, "C8": 0.04, "C9": -0.28, "C10": 0.02, "C11": 0.03, "C12": 0.04, "C13": 0.03, "H1": 0.01, "H2": 0.02, "H3": -0.01, "H4": 0.09, "H5": -0.01, "H6": -0.01, "H7": 0.04, "H8": 0.11, "H9": -0.02, "H10": 0.01, "H11": -0.01, "H12": -0.02, "H13": 0.04, "H14": -0.01, "H15": 0.01}, "mean_basin_volumes_Å3": {"C": 8.9, "H": 6.7, "N": 14.9, "S": 24.9}}, "ground_state": {"method": "r²SCAN+rVV10", "program": "our DFT code", "energy_above_hull_meV_per_atom": 143, "magnetic_order": "none"}, "notes_on_the_results": {"notes": ["The basins leave out 2% of the cell, where the density is under 0.001 electrons per bohr³."]}, "run_times": {"this_property": ["Our DFT code, r²SCAN+rVV10 single point with Bader charges (64 atoms, 80 k-points): 47 s on 16 vCPUs (Intel Xeon)."]}}